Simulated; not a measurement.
{"formula": "LaMgPd4", "space_group": "F-43m", "property": "Bader charges", "method": {"name": "r²SCAN, with Bader's analysis of the density", "program": "our DFT code", "known_error": "In our tests on over 100 crystals, our DFT code's and VASP's mean charges of an element differed by 0.01 e in the median, and by about 0.3 e at most, in perchlorates, where our DFT code's match a calculation with all the electrons."}, "notes": ["A Bader charge is not an oxidation state: in a salt it's usually smaller, and in an alloy it also counts how the atoms share the space.", "Our own script averages the atoms' charges, and gives any maximum of the density on a bond between two like atoms of a non-metal or metalloid to those atoms.", "Electrons between the atoms, as in an electride, count as an atom's unless the density has a maximum there."], "structure": {"cell": {"a": 7.646}, "sites": [["La", "4a", 0, 0, 0], ["Mg", "4c", 0.25, 0.25, 0.25], ["Pd", "16e", 0.6241, 0.6241, 0.6241]], "relaxed_in": "r²SCAN", "starting_structure": "a calculated one from the Alexandria database"}, "values": {"mean_charges_e": {"La": 1.48, "Mg": 1.44, "Pd": -0.73}, "mean_basin_volumes_Å3": {"La": 20.8, "Mg": 7.9, "Pd": 20.7}}, "ground_state": {"method": "r²SCAN", "program": "our DFT code", "energy_above_hull_meV_per_atom": 86, "magnetic_order": "none"}, "run_times": {"this_property": ["Our DFT code, r²SCAN single point with Bader charges (6 atoms, 9×9×9 k-mesh): 15 s on 4 vCPUs (Intel Xeon)."]}}